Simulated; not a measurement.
{"formula": "PdCuAu", "space_group": "I4mm", "property": "relaxed structure and formation energy", "method": {"name": "r²SCAN", "program": "dft", "known_error": "On alloys and other crystals with few anions or none in our tests, it missed measured formation enthalpies by 0.05 eV per atom and volumes by 1.5% on average. Its competing phases and elements may have used one too. Put on one zero, their energies agreed within 0.13 meV per atom in nine of ten, but about one magnetic run in fifty ended in another state."}, "notes": ["The values with spin–orbit coupling rest on a further run, with no atom moved. All the others leave it out.", "The hull is built from a list of measured and predicted phases of these elements, in the same method. Most of those were relaxed by a learned potential and then loosely by DFT, which in a few left the potential's cell as it was.", "In our tests the cohesive energies of 22 transition metals missed by 0.4 eV per atom on average, and a compound carries its elements' errors in proportion.", "The states at the Fermi level are averaged over about 0.1 eV.", "The formation energy is relative to fcc Pd (ferromagnetic in r²SCAN, unlike the real metal; the moments lower it by about 10 meV per atom), fcc Cu and fcc Au.", "Our list of phases has no other structure of this formula, so none was compared."], "structure": {"cell": {"a": 2.904, "c": 10.394}, "sites": [["Pd", "2a", 0, 0, 0], ["Cu", "2a", 0, 0, 0.3491], ["Au", "2a", 0, 0, 0.688]], "relaxed_in": "r²SCAN", "before_relaxation": {"source": "a calculated one from the Alexandria database", "space_group": "I4mm", "cell": {"a": 3.033, "c": 9.917}, "sites": [["Pd", "2a", 0, 0, 0], ["Cu", "2a", 0, 0, 0.3489], ["Au", "2a", 0, 0, 0.6885]]}}, "values": {"formation_energy_eV_per_atom": -0.118, "energy_above_hull_meV_per_atom": 20, "cohesive_energy_eV_per_atom": 3.92, "band_gap_eV": 0.0, "states_at_fermi_level_per_eV_per_atom": 0.29, "unenhanced_sommerfeld_coefficient_mJ_per_K2_per_mol_of_atoms": 0.68, "density_g_per_cm3": 13.9, "volume_Å3_per_atom": 14.61, "magnetic_order": "none", "formation_energy_with_spin_orbit_eV_per_atom": -0.124, "band_gap_with_spin_orbit_eV": 0.0, "states_at_fermi_level_with_spin_orbit_per_eV_per_atom": 0.29, "dimensions_of_bonding": 3, "is_polar": true, "nearest_neighbours_Å": {"Pd–Cu": 2.58, "Cu–Au": 2.65}, "neighbours": {"Pd": "4 Cu at 2.58 Å, 4 Au at 2.83 Å and 4 Pd at 2.90 Å", "Cu": "4 Pd at 2.58 Å, 4 Au at 2.65 Å and 4 Cu at 2.90 Å [distorted cuboctahedron]", "Au": "4 Cu at 2.65 Å, 4 Pd at 2.83 Å and 4 Au at 2.90 Å"}, "lowest_mixture_of_other_formulas": [{"formula": "Pd3Cu2Au3", "space_group": "Immm", "share_of_atoms": 0.667, "formation_energy_eV_per_atom": -0.138, "structure_is_from": "OQMD"}, {"formula": "PdCu2Au", "space_group": "I4/mmm", "share_of_atoms": 0.333, "formation_energy_eV_per_atom": -0.14, "structure_is_from": "OQMD"}], "energy_above_that_mixture_meV_per_atom": 20}, "notes_on_the_results": {"notes": ["DFT reaches this structure both by itself and after a learned potential has taken the relaxation's first steps. No distortion of lower symmetry was looked for, except any that an order of spins or orbitals brings, so the crystal may be unstable against one.", "No lower state came from starting with parallel spins."]}, "run_times": {"relaxation_and_ground_state": ["The learned potential PET-MAD, first guess at the structure, which DFT may not use (3 atoms): 9 s on 4 vCPUs (Intel Xeon).", "r²SCAN single point, 5 runs (3 atoms): from 8 s (800 k-points, light settings) to 11 s (800 k-points, spin-polarised, light settings) on 4 vCPUs (AMD EPYC), summing to 47 s.", "r²SCAN relaxation, 2 runs (3 atoms, 6 steps): 9 s (400 k-points) and 13 s (972 k-points) on 4 vCPUs (AMD EPYC).", "r²SCAN relaxation (3 atoms, 6,561 k-points, 6 steps): 19 s on 16 vCPUs (AMD EPYC).", "r²SCAN single point with band energies (3 atoms, 1,125 k-points, bands at 387 k-points): 16 s on 4 vCPUs (AMD EPYC).", "r²SCAN single point with density of states (3 atoms, 3,087 k-points): 19 s on 4 vCPUs (AMD EPYC).", "r²SCAN+SOC single point with density of states (3 atoms, 3,087 k-points): 18 s on 16 vCPUs (AMD EPYC).", "Together these used 17 vCPU-minutes."]}}